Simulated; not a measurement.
{"formula": "Ag2HgGeSe3S", "space_group": "Cm", "property": "point defect", "of": {"defect": "Se vacancy", "site": ["Se", "2a", 0.6822, 0, 0.2178]}, "method": {"name": "DD-RSH-CAM supercell at one k-point, with the atoms held where r²SCAN+rVV10 left them after a search in PBEsol, and corrected for its size", "program": "VASP 6.6.1, with our DFT code for the band gap and the permittivities, and pydefect 0.10.1 for the correction", "known_error": "Seven anion vacancies' levels were 0.2 eV from measured ones on average."}, "notes": ["Those differ slightly, which adds to the error of any difference between the runs, and can by itself fail a check.", "Only the nearest neighbours are listed, so longer bonds may be left out.", "The remaining notes are on the crystal's structure and ground state.", "r²SCAN+rVV10 puts Cu's and Ag's filled d levels too high, so such a compound's gap is typically 0.6 to 1.1 eV too narrow, and can close."], "caution": "Some of these results are doubtful; see the notes after them.", "structure": {"cell": {"a": 8.222, "b": 8.218, "c": 7.162, "beta": 124.41}, "sites": [["Ag", "4b", 0, 0.2248, 0], ["Hg", "2a", 0.5645, 0, 0.491], ["Ge", "2a", 1.0341, 0, 0.4804], ["Se", "2a", 0.6822, 0, 0.2178], ["Se", "4b", 0.1244, 0.2282, 0.7251], ["S", "2a", 0.1595, 0, 0.2761]], "relaxed_in": "r²SCAN+rVV10", "starting_structure": "a calculated one from the Open Quantum Materials Database"}, "values": {"host_band_gap_eV": 1.06, "stable_charges": [2, 0], "further_charges_may_be_stable": true, "transition_levels": [{"charges": "+2/0", "above_valence_band_eV": 0.58, "below_conduction_band_eV": 0.48}]}, "ground_state": {"method": "r²SCAN+rVV10", "program": "our DFT code", "energy_above_hull_meV_per_atom": 24, "magnetic_order": "none"}, "notes_on_the_results": {"notes": ["Charges from +2 to 0 were calculated, in a supercell of 48 atoms whose images lie 10.9 Å apart. There, at one mean-value k-point, away from Γ, VASP relaxed eight defect structures with PBEsol, and then, with r²SCAN+rVV10, the best at each charge that the defect held. A relaxation stops, often at its first step in the second functional, once it is predicted to gain under 4 meV more in the first or 8 meV in the second, and that gain is counted. One that runs out of steps may have up to 50 meV left. The size correction (after Kumagai and Oba) uses a static permittivity taken as 11.3 to 17.2 by axis. In our DFT code's perturbation theory with r²SCAN a polar vibration is too near zero in frequency to fix the permittivity, and that vibration is taken as real and very soft. That functional gives this crystal a direct gap of only 0.32 eV, so the permittivity is a rough one, from a coarse k-mesh that avoids the points of high symmetry. Of two sites it is on the one that is lowest at a charge of +2, by 0.08 eV in PBEsol. Its other charges were started only there, and on another site its levels may differ.", "VASP then ran DD-RSH-CAM on three of the defect's structures and on the perfect cell, with the atoms held. Those are the states that were stable in r²SCAN or might become so, and the hybrid hasn't tested any other charge. The valence-band top is the perfect cell's highest level, moved by r²SCAN's step from its k-point to the true top, and the gap of 1.1 eV is DD-RSH-CAM's by our DFT code. These values leave out spin–orbit coupling, which narrows the ground state's gap by 0.02 eV. DD-RSH-CAM's share of exact exchange falls from 100% at short range to 10% at long range, which is the inverse of the crystal's electronic permittivity, and is half way between at 0.4 Å.", "As the Fermi level rises through the gap, the defect's charge goes from +2 to 0. (+2/0) lies 0.58 eV above the valence-band top and 0.48 eV below the conduction-band bottom. It takes more than one electron at once (negative U), and there the charge +1 lies 0.30 eV higher. No negative state was found to be stable in the gap.", "Counting from the valence-band top, the study from r²SCAN+rVV10's energies, in HSE06's gap of 0.8 eV, has (+2/0) at 0.30 eV. That puts (+2/0) 0.53 eV below HSE06's conduction-band bottom.", "At a charge of +2, one Hg atom nearby moves 1.0 Å away from the site, and then has 1 S at 2.53 Å and 2 Se at 2.56 to 2.59 Å. At a charge of 0, one Hg atom nearby moves 1.0 Å away from the site, and then has 1 S at 2.53 Å and 2 Se at 2.58 Å.", "No run was made at a negative charge, since the search stops where PBEsol shows no level of the defect's own for more electrons, so such a state isn't ruled out.", "The remaining notes are on the crystal's structure and ground state.", "The crystal's relaxation moved far from the starting structure."]}, "run_times": {"this_property": ["Our DFT code, r²SCAN DFPT permittivity and Born charges with their ground state (8 atoms, 200 k-points, further k-points of its own for the field's response): 8 s on one H100 GPU.", "Our DFT code, RPA@r²SCAN dielectric matrix at one q-point with its ground state (8 atoms, 4 k-points, 833 empty bands, 150 eV screening cutoff): 19 s on 16 vCPUs (AMD EPYC).", "Our DFT code, DD-RSH-CAM single point (8 atoms, 75 k-points): 56 s on 16 vCPUs (AMD EPYC).", "Our DFT code, DD-RSH-CAM's screened stand-in single point with band energies (8 atoms, 75 k-points, bands at 2 k-points): 65 s on 16 vCPUs (AMD EPYC).", "Our DFT code, r²SCAN single point, 2 runs (8 atoms): 11 s (60 k-points) and 22 s (200 k-points) on 4 vCPUs (AMD EPYC).", "Our DFT code, r²SCAN single point with band energies (8 atoms, 128 k-points, bands at 172 k-points): 17 s on 16 vCPUs (AMD EPYC).", "Our DFT code, r²SCAN single point with band energies (8 atoms, 128 k-points, bands at 5 k-points): 13 s on 4 vCPUs (AMD EPYC).", "Our DFT code, HSE06 single point with band energies (8 atoms, 75 k-points, bands at 2 k-points): 1.7 min on 16 vCPUs (Intel Xeon).", "Our DFT code, HSE06 single point (8 atoms, 75 k-points): 1.9 min on 16 vCPUs (Intel Xeon).", "Our DFT code, r²SCAN single point with band energies (8 atoms, 100 k-points, bands at 4 k-points): 25 s on 4 vCPUs (Intel Xeon).", "Our DFT code, r²SCAN DFPT permittivity and Born charges with their ground state (8 atoms, 45 k-points): 96 s on 16 vCPUs (AMD EPYC).", "Our DFT code, r²SCAN DFPT Γ-point phonons with their ground state (8 atoms, 45 k-points): 11 min on 16 vCPUs (Intel Xeon).", "pydefect, finite-size charge corrections, 9 runs: 2 to 4 s each on 4 vCPUs (AMD EPYC), summing to 30 s.", "Its runs, timed or not, include those on the perfect crystal, and the semilocal search for the defect's structures."]}}